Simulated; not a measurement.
{"formula": "C21H14BrFO2S", "space_group": "P-1", "property": "spin–orbit splittings at the band edges", "method": {"name": "r²SCAN with spin–orbit coupling", "program": "dft", "known_error": "In our tests on 11 semiconductors with no atom heavier than tellurium, r²SCAN's split-off energies were typically 5% under the measured ones (in Carrier and Wei, arXiv:cond-mat/0403409), while its gaps are usually too narrow, and its spin splittings have had only one test against measurement (Sakano et al., arXiv:1205.3005)."}, "notes": ["The bands, and so the gap, were made self-consistent with spin–orbit coupling, with no atom moved.", "The crystal has an inversion, which with time reversal keeps every level twofold, so no band's spins are split.", "Coordinates of k are in the reciprocal axes of the conventional cell.", "The remaining notes are on the crystal's structure and ground state.", "In a crystal of molecules, the gap in r²SCAN+rVV10 was typically 35 to 45% narrower than by G₀W₀ in our tests."], "values": {"r²SCAN_gap_without_the_coupling_eV": 2.66, "r²SCAN_gap_with_the_coupling_eV": 2.66, "valence_top_at": "Γ", "conduction_bottom_at": "near k = (0.21, −0.38, 0.21)", "valence_spin_splitting_meV": 0, "valence_spin_splitting_coefficient_α_eV_Å": 0, "conduction_spin_splitting_meV": 0, "conduction_spin_splitting_coefficient_α_eV_Å": 0}, "structure": {"cell": {"a": 7.803, "b": 10.533, "c": 11.032, "alpha": 73, "beta": 73.41, "gamma": 80.63}, "sites": [["C", "2i", 0.0354, 0.0802, 0.1097], ["C", "2i", 0.067, 0.943, 0.3611], ["C", "2i", 0.0883, 0.6542, 0.7261], ["C", "2i", 0.086, 0.5674, 0.6538], ["C", "2i", 0.0957, 0.0459, 0.6711], ["C", "2i", 0.1114, 0.9786, 0.797], ["C", "2i", 0.1508, 0.6045, 0.8377], ["C", "2i", 0.142, 0.4331, 0.6897], ["C", "2i", 0.1959, 0.0709, 0.1442], ["C", "2i", 0.2141, 0.001, 0.2683], ["C", "2i", 0.2018, 0.3841, 0.803], ["C", "2i", 0.2084, 0.469, 0.8783], ["C", "2i", 0.2728, 0.4235, 0.996], ["C", "2i", 0.2871, 0.6789, 0.2333], ["C", "2i", 0.3255, 0.4642, 0.1667], ["C", "2i", 0.3396, 0.3039, 0.0658], ["C", "2i", 0.3364, 0.5325, 0.2536], ["C", "2i", 0.3745, 0.3282, 0.1781], ["C", "2i", 0.3982, 0.4545, 0.3612], ["C", "2i", 0.4399, 0.252, 0.2852], ["C", "2i", 0.4473, 0.3188, 0.3745], ["H", "2i", 0.0244, 0.132, 0.0111], ["H", "2i", 0.0427, 0.7585, 0.6951], ["H", "2i", 0.08, 0.8883, 0.4583], ["H", "2i", 0.1561, 0.6717, 0.8939], ["H", "2i", 0.1377, 0.3687, 0.6302], ["H", "2i", 0.1782, 0.6993, 0.3145], ["H", "2i", 0.2102, 0.0911, 0.5982], ["H", "2i", 0.2367, 0.9713, 0.8239], ["H", "2i", 0.2454, 0.2791, 0.8313], ["H", "2i", 0.2463, 0.7235, 0.1424], ["H", "2i", 0.3431, 0.9914, 0.29], ["H", "2i", 0.4009, 0.7291, 0.2302], ["H", "2i", 0.4091, 0.501, 0.4339], ["H", "2i", 0.4858, 0.1478, 0.2968], ["O", "2i", 0.2645, 0.5211, 0.0572], ["O", "2i", 0.4513, 0.9146, 0.9293], ["S", "2i", 0.3848, 0.1495, 0.0248], ["Br", "2i", 0.4651, 0.7795, 0.477], ["F", "2i", 0.0265, 0.6158, 0.5444]], "relaxed_in": "r²SCAN+rVV10", "starting_structure": "a measured one from the Crystallography Open Database"}, "ground_state": {"method": "r²SCAN+rVV10", "program": "dft", "energy_above_hull_meV_per_atom": 246, "magnetic_order": "none"}, "notes_on_the_results": {"notes": ["Without the coupling, neither edge is a threefold level that lies clear of the other bands, so no split-off energy is given."]}, "run_times": {"this_property": ["r²SCAN single point, 2 runs (80 atoms): 9 s (12 k-points) and 22 s (60 k-points) on 16 vCPUs (AMD EPYC).", "r²SCAN single point with band energies, 2 runs (80 atoms, 12 k-points): 19 s (bands at 46 k-points) and 29 s (bands at 83 k-points) on 16 vCPUs (AMD EPYC).", "r²SCAN+SOC single point with band energies (80 atoms, 12 k-points, with a search for the band edges over many further k-points): 41 s on 16 vCPUs (AMD EPYC).", "Together these used 32 vCPU-minutes."]}}